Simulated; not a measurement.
{"formula": "Mg2Pd4Cu3", "space_group": "C2/m", "property": "orbital make-up of the electronic states", "method": {"name": "r²SCAN, with Löwdin's projections of the states", "program": "our DFT code", "known_error": "In our tests on 61 crystals, our DFT code and VASP agreed within 0.05 eV on a centre and 1 point on a share nine times in ten, but another choice of orbitals often changes a share by 10 to 60% of itself, and typically moves a centre by 0.1 eV, or by 0.3 for an early metal's d and 0.7 for a metal's p."}, "notes": ["Our DFT code projects the states on free atoms' orbitals, made orthogonal by Löwdin's method, and our own script averages over energy, so counts and shares are approximate.", "A shell's centre is the mean energy of the middle 80% of its filled states, over all its element's atoms, and its marks are the means around their 10% and 90% points. Its count includes its share of the bonds, so a formally empty shell has one too.", "Energies are from the Fermi level, and states are counted down to −12 eV. A shell may have gaps between its marks, so its centre is a mean and needn't be a level. Weight in a distant band can pull a mark far out, and the centre too.", "Densities of states are of both spins, and are converged to about 5%, except beside narrow peaks and in dips. Those at the Fermi level are averaged over about 0.1 eV, so beside a steep edge they take in its tail."], "caution": "Some of these results are doubtful; see the notes after them.", "structure": {"cell": {"a": 8.217, "b": 3.947, "c": 8.076, "beta": 104.43}, "sites": [["Mg", "4i", 0.3228, 0, 0.7772], ["Pd", "4i", 0.0175, 0, 0.339], ["Pd", "4i", 0.3394, 0, 0.1134], ["Cu", "2a", 0, 0, 0], ["Cu", "4i", 0.344, 0, 0.4483]], "relaxed_in": "r²SCAN", "starting_structure": "a calculated one from the Alexandria database"}, "values": {"filled_shells": {"Pd 4d": {"electrons_per_atom": 9.6, "centre_eV": -2.98, "lower_mark_eV": -4.7, "upper_mark_eV": -1.3}, "Cu 3d": {"electrons_per_atom": 9.8, "centre_eV": -2.56, "lower_mark_eV": -4.0, "upper_mark_eV": -1.4}}, "states_at_the_fermi_level_per_eV_per_atom": 0.28, "mean_states_per_eV_per_atom_in_ranges_from_the_fermi_level": {"−1.5 to 0 eV": 0.81, "−0.3 to 0 eV": 0.27, "0 to 0.3 eV": 0.33, "0 to 1.5 eV": 0.29}, "shares_at_the_fermi_level_percent": {"Pd 4d": 28, "Cu 3d": 11, "the rest": 61}, "states_at_the_fermi_level_per_eV_per_atom_of_its_element": {"Pd 4d": 0.18, "Cu 3d": 0.093}}, "ground_state": {"method": "r²SCAN", "program": "our DFT code", "energy_above_hull_meV_per_atom": 58, "magnetic_order": "none"}, "notes_on_the_results": {"notes": ["Within 1.5 eV of the Fermi level the density of states, per eV and atom and averaged over about 0.1 eV, is highest (2.27) at the lower end of that range. Within 1.5 eV of the Fermi level it is lowest (0.23) at the upper end of that range.", "The rest of the states lies in shells that aren't named, such as most elements' outer s, or in no orbital, as between the atoms. At the Fermi level it is so large that the named shells are a poor description. Most metals' empty p shells aren't projected on, so their neighbours' counts and shares take in part of that weight."]}, "run_times": {"this_property": ["Our DFT code, r²SCAN single point with density of states (9 atoms, 500 k-points, 3,249-point k-mesh for the density of states): 46 s on 16 vCPUs (AMD EPYC)."]}}